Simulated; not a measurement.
{"formula": "BaGeS2", "space_group": "Pmc2_1", "property": "electric field gradients and quadrupole couplings", "method": {"name": "r²SCAN+rVV10", "program": "dft", "known_error": "In our tests on 74 crystals, 83 quadrupole couplings of various elements lay typically 10% from the measured ones, and within 25% four times in five, though small ones can be far off."}, "notes": ["The gradients are for atoms at rest. Vzz is the tensor's principal value of largest size. A coupling is the size of eQVzz/h, for the isotope's tabulated quadrupole moment Q (Stone, IAEA, INDC(NDS)-0833, 2021). A site's number counts its element's sites in the structure's order.", "The remaining notes are on the crystal's structure and ground state.", "The gap in r²SCAN+rVV10 is typically 20 to 30% too narrow, by our tests."], "caution": "Some of these results are doubtful; see the notes after them.", "structure": {"cell": {"a": 4.142, "b": 4.409, "c": 11.375}, "sites": [["Ba", "2a", 0, 0.1956, 0], ["Ge", "2b", 0.5, 0.3881, 0.2334], ["S", "2a", 0, 0.2873, 0.7174], ["S", "2b", 0.5, 0.3089, 0.4294]], "relaxed_in": "r²SCAN+rVV10", "starting_structure": "a calculated one from the Open Quantum Materials Database"}, "values": {"sites": {"Ba": {"Vzz_1e21_V_per_m2": -6.87, "asymmetry": 0.14, "isotope": "137Ba", "quadrupole_coupling_size_MHz": 39.2, "highest_NQR_line_MHz": 19.7}, "Ge": {"Vzz_1e21_V_per_m2": -16.7, "asymmetry": 0.09, "isotope": "73Ge", "quadrupole_coupling_size_MHz": 79.0, "highest_NQR_line_MHz": 13.2}, "S1": {"Vzz_1e21_V_per_m2": -10.7, "asymmetry": 0.95, "Vzz_axis": "at 89° to its shortest bond (to Ge)", "isotope": "33S", "quadrupole_coupling_size_MHz": 18.0, "highest_NQR_line_MHz": 10.3}, "S2": {"Vzz_1e21_V_per_m2": 11.0, "asymmetry": 0.25, "Vzz_axis": "towards a neighbouring Ge", "isotope": "33S", "quadrupole_coupling_size_MHz": 18.5, "highest_NQR_line_MHz": 9.37}}}, "ground_state": {"method": "r²SCAN+rVV10", "program": "dft", "energy_above_hull_meV_per_atom": 119, "magnetic_order": "none"}, "notes_on_the_results": {"notes": ["By Löwdin's projections, S1's p orbital along the axis of Vzz holds 1.71 electrons, and the two across it 1.45 each on average; S2's p orbital along the axis of Vzz holds 1.35 electrons, and the two across it 1.66 each on average. These counts move charge from anions to cations, so they compare only between sites with like neighbours, and to about 0.03 electron. In our tests such counts followed large changes of a gradient, but not always those of about 10%.", "Where the asymmetry is near 1, Vzz's sign and axis say little.", "The remaining notes are on the crystal's structure and ground state.", "Another structure of this formula, one built by analogy with a form of BaSnS₂, in space group P2_1/c, lies 18 meV per atom below the crystal."]}, "run_times": {"this_property": ["r²SCAN+rVV10 single point with electric field gradients (8 atoms, 196 k-points): 15 s on 4 vCPUs (AMD EPYC).", "r²SCAN+rVV10 single point (8 atoms, 196 k-points): 23 s on 4 vCPUs (AMD EPYC).", "Together these used 2.5 vCPU-minutes."]}}